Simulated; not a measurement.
{"material": "Co(0001) on TiO₂(001) (brookite structure)", "family": "metal films on oxides and halides", "design": {"metal": "Co(0001)", "substrate": "brookite-TiO2(001)"}, "interface": "Co(0001) on TiO₂(001) (brookite structure)", "metal_structure": "hcp", "model": "A clean film on a clean face, at 0 K. It is strained to a common cell with at least six of its atoms to a layer, and never to a smaller one or a multiple of that, even where the two lattices match, so it usually meets the face at many different sites. The work of adhesion is the work to part them, or twice the metal's surface energy if that is less. The contact angle follows from it by the Young–Dupré equation.", "method": "r²SCAN+rVV10 with PAW at 450 eV, in the DFT code. The learned potential PET-MAD searched for the face's reconstruction and the film's placing, and DFT relaxed the lowest that it found, with the ceramic's lower half held and the film's outer layers rigid. There is no dipole correction. Each material's crystal and surface energy, and an insulator's band edges, were calculated once beforehand, and aren't among this design's timed runs.", "check_against_measurements": {"summary": "The work of adhesion was compared with published wetting, mostly read at second hand (Harding 1970, Ogino 1973, Li 1992, Gladkikh 2015, and others). Nearly all is of liquid drops, whose works were divided by 0.78, the median ratio of the liquids' measured tensions to the calculated surface energies. On 46 pairs, changes were 0.73 J/m² off, against 0.84 for predicting none, but changes of substrate alone were no better than predicting none, and Fe, Co and Ni on silica came out about 1 J/m² too low. So the least change is supported only for a change of metal. A single contact angle, fitted to all pairs, does better, at 0.60. Pairs that reacted in the laboratory were left out, though some are allowed here, such as Ti on MgO. The angle was not scored, and the height and the barrier are unchecked. Three pairs that were found later, on Y₂O₃ and BaTiO₃, were missed by 0.4 to 0.6 J/m², and leave those figures nearly as they are. Only 16 of the listed crystals were compared, so the rest are unchecked, as are films of Sb, Bi and compounds.", "properties": {"work of adhesion": {"bar": "missed, with an error in a change of 0.73 J/m² where at most 0.45 was allowed, and 73% of signs right where 80% were needed", "least_change_taken_as_resolved": "0.8 J/m²"}}, "failed": {"a work of adhesion's change between two substrates": "an error in a change of 0.68 J/m², against a bar of 0.45 and 0.60 for predicting no change"}}, "warnings": ["A barrier below about 1 eV may be no barrier at all, since r²SCAN's Fermi level stops near its own conduction edge, which lies up to 0.8 eV below HSE06's.", "The pair was screened for reactions by a potential with no spin, which can miss this metal's.", "There is no Hubbard U, and no spin unless the metal is a magnet, so electrons that pass to the oxide's cations are poorly described."], "work_of_adhesion_J_per_m2": 1.37, "work_to_part_J_per_m2": 1.37, "work_to_part_before_sides_relax_J_per_m2": 2.0, "work_to_part_by_PET_MAD_J_per_m2": 1.52, "given_back_as_sides_relax_J_per_m2": {"film": 0.18, "ceramic": 0.46}, "contact_angle_degrees": 118, "metal_surface_energy_J_per_m2": 2.55, "ceramic_surface_energy_mean_of_both_faces_J_per_m2": 1.31, "first_layer_above_highest_ceramic_atom_angstrom": 1.74, "first_layer_to_nearest_ceramic_atom": {"Co–O": {"least_angstrom": 1.92, "mean_angstrom": 2.43, "film_atoms": 18, "film_atoms_near_the_least": 10, "near_means_within_angstrom": 0.35}, "Co–Ti": {"least_angstrom": 2.43, "mean_angstrom": 2.98, "film_atoms": 18, "film_atoms_near_the_least": 4, "near_means_within_angstrom": 0.35}}, "in_the_top_angstrom_of_a_cell_of_the_bare_face": "4 O and 2 Ti", "area_angstrom2": 93.9, "film_principal_strains": [0.0511, -0.0563], "angle_as_laid_between_film_shortest_in_plane_bond_and_face_shortest_repeat_degrees": 0.0, "k_mesh": [5, 2, 1], "electron_barrier_with_HSE06_edges_eV": 0.63, "ceramic_HSE06_gap_on_its_mesh_eV": 3.87, "barrier_range_over_the_middle_atoms_eV": 0.46, "barrier_definition": "The bulk's HSE06 conduction edge, lined up on the electrostatic potential at the slab's middle atoms, less the slab's r²SCAN+rVV10 Fermi level. The range is the span of those atoms' line-ups. That span is between single sites of a thin, relaxed slab, and isn't the mean's error. In 173 test designs the innermost atoms alone moved the mean by at most about 0.25 eV.", "bulk_HSE06_and_r2SCAN_edges_seconds_on_16_CPUs": 169, "crystals": ["TiO₂ is indexed in Pbca, with a = 5.121 Å, b = 9.170 Å, c = 5.443 Å, as DFT relaxed it. It started from the Crystallography Open Database's entry 9009087, which PET-MAD relaxed first."], "structure_relaxed_by_PET_MAD": {"cell_angstrom": [[5.121, 0.0, 0.0], [0.0, 18.339, 0.0], [0.0, 0.0, 28.664]], "elements": ["O", "O", "O", "O", "O", "O", "O", "O", "Ti", "Ti", "Ti", "Ti", "Ti", "Ti", "Ti", "Ti", "O", "O", "O", "O", "O", "O", "O", "O", "O", "O", "O", "O", "O", "O", "O", "O", "Ti", "Ti", "Ti", "Ti", "Ti", "Ti", "Ti", "Ti", "O", "O", "O", "O", "O", "O", "O", "O", "O", "O", "O", "O", "O", "O", "O", "O", "Ti", "Ti", "Ti", "Ti", "Ti", "Ti", "Ti", "Ti", "O", "O", "O", "O", "O", "O", "O", "O", "O", "O", "O", "O", "O", "O", "O", "O", "Ti", "Ti", "Ti", "Ti", "Ti", "Ti", "Ti", "Ti", "O", "O", "O", "O", "O", "O", "O", "O", "Co", "Co", "Co", "Co", "Co", "Co", "Co", "Co", "Co", "Co", "Co", "Co", "Co", "Co", "Co", "Co", "Co", "Co", "Co", "Co", "Co", "Co", "Co", "Co", "Co", "Co", "Co", "Co", "Co", "Co", "Co", "Co", "Co", "Co", "Co", "Co", "Co", "Co", "Co", "Co", "Co", "Co", "Co", "Co", "Co", "Co", "Co", "Co", "Co", "Co", "Co", "Co", "Co", "Co", "Co", "Co", "Co", "Co", "Co", "Co", "Co", "Co", "Co", "Co", "Co", "Co", "Co", "Co", "Co", "Co", "Co", "Co"], "positions_angstrom": [[0.576, 4.658, 5.5], [0.576, 13.828, 5.5], [1.985, 0.072, 5.5], [1.985, 9.242, 5.5], [2.926, 6.68, 5.737], [2.926, 15.849, 5.737], [4.757, 2.095, 5.736], [4.757, 11.265, 5.736], [3.199, 1.218, 6.2], [3.199, 10.387, 6.2], [4.484, 5.803, 6.2], [4.484, 14.973, 6.2], [2.072, 7.882, 6.796], [2.072, 17.052, 6.796], [0.49, 3.297, 6.796], [0.49, 12.467, 6.796], [2.233, 2.518, 7.031], [2.233, 11.688, 7.031], [0.328, 7.103, 7.031], [0.328, 16.273, 7.031], [4.106, 4.498, 7.357], [4.106, 13.668, 7.357], [3.577, 9.082, 7.356], [3.577, 18.252, 7.356], [1.58, 4.518, 8.391], [1.58, 13.688, 8.391], [0.981, 9.103, 8.391], [0.981, 18.272, 8.391], [4.853, 2.433, 8.517], [4.853, 11.602, 8.517], [2.829, 7.018, 8.518], [2.829, 16.188, 8.518], [4.504, 8.009, 8.71], [4.504, 17.179, 8.71], [3.178, 3.425, 8.71], [3.178, 12.594, 8.71], [0.709, 1.182, 9.699], [0.709, 10.352, 9.699], [1.852, 5.767, 9.699], [1.852, 14.937, 9.699], [0.182, 6.699, 9.786], [0.182, 15.868, 9.786], [2.379, 2.114, 9.786], [2.379, 11.284, 9.786], [3.502, 4.675, 9.997], [3.502, 13.845, 9.997], [4.18, 0.09, 9.997], [4.18, 9.26, 9.997], [0.95, 4.694, 11.122], [0.947, 13.84, 11.147], [1.61, 0.087, 11.121], [1.614, 9.271, 11.16], [2.771, 6.726, 11.326], [2.771, 15.875, 11.321], [4.909, 2.133, 11.3], [4.907, 11.295, 11.334], [3.266, 1.17, 11.382], [3.266, 10.339, 11.42], [4.412, 5.76, 11.384], [4.419, 14.956, 11.389], [1.913, 8.004, 12.44], [1.878, 17.171, 12.424], [0.675, 3.413, 12.397], [0.673, 12.569, 12.425], [2.33, 2.43, 12.541], [2.318, 11.592, 12.61], [0.228, 7.04, 12.583], [0.215, 16.185, 12.567], [4.16, 4.499, 12.712], [4.135, 13.649, 12.726], [3.537, 9.08, 12.764], [3.521, 18.242, 12.712], [1.58, 4.454, 13.838], [1.515, 13.624, 13.905], [1.01, 9.017, 13.965], [0.994, 18.228, 13.846], [4.913, 2.474, 14.012], [4.861, 11.615, 14.116], [2.814, 7.035, 14.053], [2.756, 16.241, 14.072], [4.526, 7.882, 14.166], [4.45, 17.158, 14.157], [3.208, 3.345, 14.107], [3.232, 12.638, 14.115], [0.712, 1.252, 15.047], [0.682, 10.4, 15.151], [1.916, 5.781, 15.07], [1.833, 14.996, 15.102], [0.228, 6.599, 15.315], [0.207, 15.961, 15.35], [2.377, 2.093, 15.285], [2.329, 11.395, 15.505], [3.436, 4.567, 15.5], [3.486, 13.889, 15.426], [4.236, 0.12, 15.458], [4.184, 9.149, 15.626], [6.832, 26.536, 17.369], [6.565, 22.473, 17.4], [7.923, 24.503, 17.421], [9.392, 26.602, 17.334], [6.266, 18.357, 17.399], [7.59, 20.379, 17.178], [9.059, 22.452, 17.226], [5.418, 24.53, 17.173], [6.096, 14.291, 17.472], [7.438, 16.373, 17.42], [8.912, 18.377, 17.253], [5.182, 20.45, 17.432], [5.716, 10.232, 17.48], [7.037, 12.194, 17.229], [8.492, 14.25, 17.226], [4.921, 16.245, 17.193], [8.217, 10.203, 16.84], [4.61, 12.283, 17.375], [6.669, 25.077, 19.232], [6.444, 21.018, 19.26], [7.868, 23.071, 19.259], [9.304, 25.129, 19.214], [6.094, 16.906, 19.256], [7.588, 18.979, 19.189], [8.927, 21.031, 19.197], [5.24, 23.054, 19.176], [5.853, 12.826, 19.243], [7.337, 14.943, 19.261], [8.774, 16.979, 19.193], [4.983, 18.994, 19.253], [5.554, 27.122, 19.278], [7.059, 10.839, 19.222], [8.369, 12.88, 19.21], [4.661, 14.889, 19.211], [8.1, 27.131, 19.22], [4.35, 10.828, 19.221], [6.82, 26.494, 21.161], [6.536, 22.419, 21.161], [7.958, 24.456, 21.161], [9.381, 26.494, 21.161], [6.251, 18.343, 21.161], [7.674, 20.381, 21.161], [9.096, 22.419, 21.161], [5.398, 24.456, 21.161], [5.967, 14.268, 21.161], [7.39, 16.305, 21.161], [8.812, 18.343, 21.161], [5.113, 20.381, 21.161], [5.682, 10.192, 21.161], [7.105, 12.23, 21.161], [8.528, 14.268, 21.161], [4.829, 16.305, 21.161], [8.243, 10.192, 21.161], [4.544, 12.23, 21.161], [6.726, 25.136, 23.164], [6.441, 21.06, 23.164], [7.864, 23.098, 23.164], [9.286, 25.136, 23.164], [6.157, 16.985, 23.164], [7.579, 19.022, 23.164], [9.002, 21.06, 23.164], [5.303, 23.098, 23.164], [5.872, 12.909, 23.164], [7.295, 14.947, 23.164], [8.717, 16.985, 23.164], [5.018, 19.022, 23.164], [5.588, 27.173, 23.164], [7.01, 10.872, 23.164], [8.433, 12.909, 23.164], [4.734, 14.947, 23.164], [8.148, 27.173, 23.164], [4.45, 10.872, 23.164]]}, "structure_relaxed_by_DFT": {"cell_angstrom": [[5.121, 0.0, 0.0], [0.0, 18.339, 0.0], [0.0, 0.0, 28.664]], "elements": ["O", "O", "O", "O", "O", "O", "O", "O", "Ti", "Ti", "Ti", "Ti", "Ti", "Ti", "Ti", "Ti", "O", "O", "O", "O", "O", "O", "O", "O", "O", "O", "O", "O", "O", "O", "O", "O", "Ti", "Ti", "Ti", "Ti", "Ti", "Ti", "Ti", "Ti", "O", "O", "O", "O", "O", "O", "O", "O", "O", "O", "O", "O", "O", "O", "O", "O", "Ti", "Ti", "Ti", "Ti", "Ti", "Ti", "Ti", "Ti", "O", "O", "O", "O", "O", "O", "O", "O", "O", "O", "O", "O", "O", "O", "O", "O", "Ti", "Ti", "Ti", "Ti", "Ti", "Ti", "Ti", "Ti", "O", "O", "O", "O", "O", "O", "O", "O", "Co", "Co", "Co", "Co", "Co", "Co", "Co", "Co", "Co", "Co", "Co", "Co", "Co", "Co", "Co", "Co", "Co", "Co", "Co", "Co", "Co", "Co", "Co", "Co", "Co", "Co", "Co", "Co", "Co", "Co", "Co", "Co", "Co", "Co", "Co", "Co", "Co", "Co", "Co", "Co", "Co", "Co", "Co", "Co", "Co", "Co", "Co", "Co", "Co", "Co", "Co", "Co", "Co", "Co", "Co", "Co", "Co", "Co", "Co", "Co", "Co", "Co", "Co", "Co", "Co", "Co", "Co", "Co", "Co", "Co", "Co", "Co"], "positions_angstrom": [[0.576, 4.658, 5.5], [0.576, 13.828, 5.5], [1.985, 0.072, 5.5], [1.985, 9.242, 5.5], [2.926, 6.68, 5.737], [2.926, 15.849, 5.737], [4.757, 2.095, 5.736], [4.757, 11.265, 5.736], [3.199, 1.218, 6.2], [3.199, 10.387, 6.2], [4.484, 5.803, 6.2], [4.484, 14.973, 6.2], [2.072, 7.882, 6.796], [2.072, 17.052, 6.796], [0.49, 3.297, 6.796], [0.49, 12.467, 6.796], [2.233, 2.518, 7.031], [2.233, 11.688, 7.031], [0.328, 7.103, 7.031], [0.328, 16.273, 7.031], [4.106, 4.498, 7.357], [4.106, 13.668, 7.357], [3.577, 9.082, 7.356], [3.577, 18.252, 7.356], [1.58, 4.518, 8.391], [1.58, 13.688, 8.391], [0.981, 9.103, 8.391], [0.981, 18.272, 8.391], [4.853, 2.433, 8.517], [4.853, 11.602, 8.517], [2.829, 7.018, 8.518], [2.829, 16.188, 8.518], [4.504, 8.009, 8.71], [4.504, 17.179, 8.71], [3.178, 3.425, 8.71], [3.178, 12.594, 8.71], [0.709, 1.182, 9.699], [0.709, 10.352, 9.699], [1.852, 5.767, 9.699], [1.852, 14.937, 9.699], [0.182, 6.699, 9.786], [0.182, 15.868, 9.786], [2.379, 2.114, 9.786], [2.379, 11.284, 9.786], [3.502, 4.675, 9.997], [3.502, 13.845, 9.997], [4.18, 0.09, 9.997], [4.18, 9.26, 9.997], [0.938, 4.687, 11.105], [0.952, 13.853, 11.122], [1.61, 0.11, 11.122], [1.609, 9.282, 11.127], [2.762, 6.726, 11.304], [2.768, 15.889, 11.309], [4.916, 2.136, 11.303], [4.913, 11.302, 11.314], [3.264, 1.191, 11.418], [3.268, 10.356, 11.419], [4.409, 5.776, 11.42], [4.414, 14.955, 11.409], [1.883, 8.006, 12.416], [1.888, 17.183, 12.424], [0.671, 3.414, 12.396], [0.669, 12.582, 12.414], [2.35, 2.469, 12.546], [2.328, 11.613, 12.545], [0.234, 7.043, 12.53], [0.229, 16.21, 12.524], [4.157, 4.526, 12.748], [4.14, 13.656, 12.708], [3.541, 9.09, 12.734], [3.541, 18.251, 12.708], [1.559, 4.473, 13.806], [1.522, 13.632, 13.862], [1.022, 9.028, 13.908], [1.03, 18.233, 13.86], [4.884, 2.508, 14.037], [4.886, 11.638, 14.091], [2.793, 7.06, 14.014], [2.788, 16.228, 14.054], [4.483, 7.975, 14.16], [4.49, 17.139, 14.159], [3.181, 3.396, 14.193], [3.219, 12.575, 14.126], [0.661, 1.261, 15.042], [0.714, 10.405, 15.11], [1.814, 5.846, 14.97], [1.876, 14.976, 15.042], [0.187, 6.652, 15.283], [0.258, 15.934, 15.284], [2.33, 2.149, 15.259], [2.354, 11.343, 15.365], [3.267, 4.71, 15.633], [3.478, 13.862, 15.401], [4.226, 0.116, 15.417], [4.186, 9.182, 15.517], [6.891, 26.44, 17.46], [6.546, 22.369, 17.491], [8.053, 24.366, 17.367], [9.427, 26.528, 17.423], [6.338, 18.27, 17.513], [7.663, 20.297, 17.245], [9.209, 22.306, 17.281], [5.462, 24.473, 17.232], [6.044, 14.179, 17.53], [7.52, 16.27, 17.522], [8.904, 18.268, 17.306], [5.177, 20.34, 17.479], [5.741, 10.121, 17.518], [7.111, 12.131, 17.315], [8.544, 14.205, 17.287], [4.988, 16.199, 17.259], [8.262, 10.155, 16.949], [4.596, 12.177, 17.466], [6.706, 24.938, 19.299], [6.446, 20.882, 19.37], [7.863, 22.94, 19.365], [9.289, 24.98, 19.309], [6.106, 16.792, 19.371], [7.584, 18.857, 19.354], [8.926, 20.894, 19.309], [5.259, 22.938, 19.327], [5.837, 12.708, 19.395], [7.285, 14.78, 19.407], [8.756, 16.847, 19.356], [4.978, 18.863, 19.376], [5.574, 26.991, 19.41], [7.039, 10.706, 19.321], [8.38, 12.755, 19.303], [4.663, 14.775, 19.332], [8.145, 27.022, 19.335], [4.385, 10.688, 19.343], [6.878, 26.49, 21.39], [6.594, 22.414, 21.39], [8.016, 24.452, 21.39], [9.439, 26.49, 21.39], [6.309, 18.339, 21.39], [7.732, 20.377, 21.39], [9.154, 22.414, 21.39], [5.456, 24.452, 21.39], [6.025, 14.264, 21.39], [7.447, 16.301, 21.39], [8.87, 18.339, 21.39], [5.171, 20.377, 21.39], [5.74, 10.188, 21.39], [7.163, 12.226, 21.39], [8.585, 14.264, 21.39], [4.887, 16.301, 21.39], [8.301, 10.188, 21.39], [4.602, 12.226, 21.39], [6.783, 25.131, 23.394], [6.499, 21.056, 23.394], [7.921, 23.094, 23.394], [9.344, 25.131, 23.394], [6.214, 16.98, 23.394], [7.637, 19.018, 23.394], [9.06, 21.056, 23.394], [5.361, 23.094, 23.394], [5.93, 12.905, 23.394], [7.352, 14.943, 23.394], [8.775, 16.98, 23.394], [5.076, 19.018, 23.394], [5.645, 27.169, 23.394], [7.068, 10.867, 23.394], [8.49, 12.905, 23.394], [4.792, 14.943, 23.394], [8.206, 27.169, 23.394], [4.507, 10.867, 23.394]]}, "run_times": ["search of a film's placings with PET-MAD (168 atoms): 177 s on 16 vCPUs (AMD EPYC).", "r²SCAN+rVV10 relaxation of a slab (168 atoms): 2,757 s on 60 vCPUs (Intel Xeon).", "r²SCAN+rVV10 relaxation of a slab, 4 runs (72 to 96 atoms): 162 to 2,903 s each on 16 vCPUs (AMD EPYC, Intel Xeon).", "r²SCAN+rVV10 levels of a slab (168 atoms): 334 s on 60 vCPUs (Intel Xeon)."]}